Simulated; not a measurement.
{"formula": "CsLiHfS3", "space_group": "Cmcm", "property": "relaxed structure and formation energy", "method": {"name": "r²SCAN", "program": "dft", "known_error": "On compounds other than oxides and halides in our tests, it missed measured formation enthalpies by 0.06 eV per atom and volumes by 1.6% on average. Its competing phases and elements may have used any of our builds. Put on one zero, their energies agreed within 0.13 meV per atom in nine of ten, but about one magnetic run in fifty ended in another state."}, "notes": ["A learned potential took the relaxation's first steps, and DFT finished it. No distortion of lower symmetry was looked for, except any that an order of spins or orbitals brings, so the crystal may be unstable against one.", "The values with spin–orbit coupling rest on a further run, with no atom moved. All the others leave it out.", "The hull is built from a list of measured and predicted phases of these elements, in the same method. Most of those were relaxed by a learned potential and then loosely by DFT, which in a few left the potential's cell as it was.", "In our tests the cohesive energies of 22 transition metals missed by 0.4 eV per atom on average, and a compound carries its elements' errors in proportion.", "A label such as S1 counts that element's sites, in the structure's order.", "The formation energy is relative to bcc Cs, bcc Li, hcp Hf and orthorhombic S₈.", "Our list of phases has no other structure of this formula, so none was compared.", "The gap in r²SCAN is typically 20 to 30% too narrow, by our tests."], "values": {"formation_energy_eV_per_atom": -1.74, "energy_above_hull_meV_per_atom": 14, "cohesive_energy_eV_per_atom": 4.65, "band_gap_eV": 1.94, "gap_is_direct": false, "least_direct_gap_eV": 2.12, "density_g_per_cm3": 4.73, "volume_Å3_per_atom": 24.28, "magnetic_order": "none", "formation_energy_with_spin_orbit_eV_per_atom": -1.738, "band_gap_with_spin_orbit_eV": 1.91, "least_direct_gap_with_spin_orbit_eV": 2.09, "dimensions_of_bonding": 3, "is_polar": false, "nearest_neighbours_Å": {"Li–S": 2.32, "Hf–S": 2.58, "Cs–S": 3.51}, "neighbours": {"Cs": "8 S (4 at 3.51 and 4 at 3.66 Å)", "Li": "4 S at 2.32 Å [LiS₄ tetrahedron, angles 105 to 127°]", "Hf": "6 S (4 at 2.58 and 2 at 2.59 Å) [HfS₆ octahedron, angles 85 to 95°]", "S1": "2 Li at 2.32 Å (110° apart), 2 Hf at 2.59 Å and 2 Cs at 3.51 Å", "S2": "1 Li at 2.32 Å, 2 Hf at 2.58 Å and 3 Cs (1 at 3.51 and 2 at 3.66 Å)"}, "shortest_distances_of_other_pairs_Å": {"Li–Hf": 3.21, "Cs–Cs": 3.81, "Li–Li": 3.81, "Hf–Hf": 3.81, "Cs–Li": 3.87}, "lowest_mixture_of_other_formulas": [{"formula": "Cs2HfS3", "space_group": "Cmcm", "share_of_atoms": 0.5, "formation_energy_eV_per_atom": -1.77, "structure_is_by_analogy": true}, {"formula": "Li2HfS3", "space_group": "C2/m", "share_of_atoms": 0.5, "formation_energy_eV_per_atom": -1.739, "structure_is_from": "Alexandria"}], "energy_above_that_mixture_meV_per_atom": 14}, "structure": {"cell": {"a": 3.809, "b": 15.281, "c": 10.012}, "sites": [["Cs", "4c", 0, 0.2626, 0.25], ["Li", "4c", 0, 0.5424, 0.25], ["Hf", "4a", 0, 0, 0], ["S", "4c", 0, 0.9558, 0.25], ["S", "8f", 0, 0.3899, 0.542]], "relaxed_in": "r²SCAN", "before_relaxation": {"source": "a calculated one, made by putting other elements into a structure from the Materials Project or the Crystallography Open Database and relaxing it with the learned potential PET-OMat", "space_group": "Cmcm", "cell": {"a": 3.828, "b": 15.501, "c": 10.024}, "sites": [["Cs", "4c", 0, 0.2637, 0.25], ["Li", "4c", 0, 0.5404, 0.25], ["Hf", "4a", 0, 0, 0], ["S", "4c", 0, 0.9553, 0.25], ["S", "8f", 0, 0.3916, 0.5421]]}}, "notes_on_the_results": {"notes": ["Through its 4 S, Li shares edges with 4 Hf, and corners with 2 Li (Li–S–Li 110°). Through its 6 S, Hf shares edges with 4 Li and 2 Hf, and corners with 2 Hf (Hf–S–Hf 150°). That count leaves out Cs.", "No moments survive from a start with parallel spins.", "The band gap is indirect, from Γ to the zone-boundary point k = (0.5, 0.5, 0). The least direct gap lies at Γ. Here k is in the reciprocal axes of the conventional cell."]}, "run_times": {"relaxation_and_ground_state": ["The learned potential PET-MAD, first guess at the structure, which DFT may not use (12 atoms): 12 s on 4 vCPUs (AMD EPYC).", "r²SCAN single point, 3 runs (12 atoms): from 6 s (24 k-points) to 25 s (144 k-points) on 4 vCPUs, summing to 46 s.", "r²SCAN relaxation (12 atoms, 48 k-points, 5 steps): 21 s on 4 vCPUs (Intel Xeon).", "r²SCAN single point with band energies (12 atoms, 48 k-points, bands at 67 k-points): 6 s on 16 vCPUs (AMD EPYC).", "r²SCAN single point with band energies (12 atoms, 48 k-points, bands at 29 k-points): 13 s on 4 vCPUs (AMD EPYC).", "r²SCAN+SOC single point with band energies (12 atoms, 24 k-points, bands at 10 k-points): 8 s on 16 vCPUs (AMD EPYC).", "Together these used 9.9 vCPU-minutes."]}}